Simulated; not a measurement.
{"property": "adsorption energy", "adsorbate": "Si2Cl6", "adsorbate_name": "hexachlorodisilane", "adsorbate_formula": "Cl6Si2", "surface": "bare amorphous InGaZnO₄", "definition": "The energy of the slab with one adsorbate, less those of the relaxed clean slab and the free adsorbate, so that a negative one means binding. It has no zero-point, thermal or spin–orbit term.", "method": "Plane-wave PAW DFT, with a dipole correction and Gaussian smearing of 0.01 eV, extrapolated to none. r²SCAN+rVV10 relaxed the slabs at a cutoff of 570 eV with the Γ point. rev-vdW-DF2, RPBE-D3, HSE06-D3 and ωB97M-V are self-consistent single points on those structures, at 510 eV (570 for ωB97M-V). D3 is the dftd3 library's, with zero damping for RPBE and Becke–Johnson damping for HSE06. The free adsorbate is in a box, at Γ. The DFT code's cutoffs are the middle of a smooth edge, and its single points have its search for lower electronic states. The slab's runs have no spin, and that with the adsorbate was tested for a magnetic state.", "slab": "The slab was cut from a glass that the learned potential PET-MAD-S 1.6 quenched from the melt, and that r²SCAN+rVV10 relaxed to zero stress. Its lower part is held, and carries three split water molecules. That potential placed the water, and annealed the slab, and r²SCAN+rVV10 then chose among several forms. Its cell has 51 O, 12 Zn, 12 In, 12 Ga and 6 H, and one adsorbate on one side, which is 0.86 per nm².", "search": "The learned potential PET-MAD with D3 and another learned potential proposed poses from 240 starts and 48 further moves. DFT took a few steps in 13 trials, and went on to relax 6. The search was for the whole molecule, and didn't look for its reactions, whose products may lie much lower. Starts were put in contact, so a barrier may lie between the gas and a structure here.", "known_errors": "Against 25 measured energies of small molecules on bare MgO, TiO₂ and ZnO, r²SCAN+rVV10 passed our check. It missed them by 0.12 eV on average (20% of their mean), always binding too strongly, and changes between like cases by 0.08 eV (23%). The other methods' errors in the energies were 9% in rev-vdW-DF2, 17% in RPBE-D3, 24% in HSE06-D3 and 19% in ωB97M-V. None of those adsorbates had Cl or Si, so this case counts as unchecked. In 76 adsorptions of molecules on silicon and, less often, its oxide and nitride, mostly weak ones, the mean differences from our values corrected to CCSD(T) were 8% (0.05 eV) for r²SCAN+rVV10, 10% for rev-vdW-DF2, 12% for ωB97M-V, 15% for RPBE-D3 and 17% for HSE06-D3. In 70 random cases, two searches that were at least as thorough as this one differed by over 0.05 eV in five (by up to 1.2 eV, or about 50%), and in a sixth only one of them found a minimum with the molecule whole. So a lower structure is missed in a few per cent or more. In 25 cases, 1.3 to 2 times the area moved the energy by 0.02 eV on average (1%), and 0.19 at most. In 27 cases on nine crystalline faces, a slab half as thick again moved it by 0.01 eV on average (1%) and 0.08 at most, but on rutile TiO₂(110) the thickness moved it by up to 0.3 eV (12%). ", "notes": ["This is one patch of 1.2 nm² of one glass, whose sites differ from each other and from other patches'."], "adsorption_energy_eV": {"r²SCAN+rVV10": -2.02, "rev-vdW-DF2": -1.58, "RPBE-D3": -1.28, "HSE06-D3": -2.12, "ωB97M-V": -2.13}, "agreement": "The 5 functionals agree on the sign. They span 0.85 eV, or 42% of r²SCAN+rVV10's value.", "lower_product_from_another_start": {"about": "So in r²SCAN+rVV10 the whole adsorbate is at best metastable. The barrier to this wasn't calculated and may be high, and other products may lie lower.", "binding": "It is split into Cl5Si2 (bonded to the surface's O and Zn) and Cl (bonded to the surface's Ga). Within the adsorbate 1 Si–Cl bond opened. Within the slab 1 Ga–O bond opened.", "energy_from_the_same_zero_eV": {"r²SCAN+rVV10": -3.37, "rev-vdW-DF2": -2.86, "RPBE-D3": -2.82, "HSE06-D3": -3.58, "ωB97M-V": -3.45}}, "log10_of_the_desorption_rate_per_s": {"about": "Only an estimate, which takes the binding energy for the barrier. Its prefactor of 1e16 per second is assumed, and could be off by two or three powers of ten. Each 0.1 eV of error in the energy is about another, and r²SCAN+rVV10 mostly binds too strongly, so the true rate is probably higher, and may lie outside the range. A reaction may come first.", "150 °C": {"r²SCAN+rVV10": -8, "range_over_the_functionals": [-9, 1]}, "300 °C": {"r²SCAN+rVV10": -2, "range_over_the_functionals": [-3, 5]}}, "in_r²SCAN+rVV10": {"geometry": {"about": "A bond here is a distance within 0.4 Å of the sum of two covalent radii, or 0.3 Å with H.", "binding": "1 of its Si is bonded to 1 O of the surface; 1 of its Cl is bonded to 1 Zn of the surface; 1 of its Cl is bonded to 1 In of the surface.", "bonds_to_the_surface": {"adsorbate Si (which had bonds to 3 Cl and 1 Si) to surface O (which had bonds to 1 Ga and 1 In)": {"ang": [1.68], "bond_index_ICOBI": [0.68]}, "adsorbate Cl (which had bonds to 1 Si) to surface Zn (which had bonds to 3 O)": {"ang": [2.41], "bond_index_ICOBI": [0.18]}, "adsorbate Cl (which had bonds to 1 Si) to surface In (which had bonds to 4 O)": {"ang": [2.75], "bond_index_ICOBI": [0.31]}}, "height_of_its_lowest_Cl_over_the_outermost_O_ang": 0.56, "its_most_changed_bonds_free_and_adsorbed_ang": {"Si–Cl": [[2.033, 2.192], [2.033, 2.185], [2.034, 2.153], [2.034, 2.116]], "Si–Si": [[2.327, 2.475]]}, "largest_move_in_the_slab_but_for_H_ang": {"Zn": 0.28}, "shortest_distance_to_its_periodic_images_ang": 4.94}, "parts_of_the_energy_eV": {"straining_the_slab": 0.88, "straining_the_adsorbate": 3.11, "between_its_periodic_images_without_the_slab": -0.02, "joining_the_two_in_those_shapes": -5.99}, "rVV10's_term_within_the_whole_eV": -0.64, "bader_charges_e": {"net_on_the_adsorbate's_atoms": 0.15, "at_its_closest_bonds_before_and_after": {"adsorbate Si (which had bonds to 3 Cl and 1 Si)": [2.27, 2.89], "surface O (which had bonds to 1 Ga and 1 In)": [-1.18, -1.49], "surface Zn (which had bonds to 3 O)": [1.28, 1.3], "adsorbate Cl (which had bonds to 1 Si)": [-0.76, -0.71]}}, "dipole_of_the_free_adsorbate_debye": 0.0, "shift_of_the_vacuum_level_on_adsorption_eV": 0.1, "other_relaxed_structures": [{"binding": "1 of its Si is bonded to 1 O of the surface; 1 of its Cl is bonded to 1 Zn of the surface; 1 of its Cl is bonded to 1 Ga of the surface.", "closest_bonds": ["adsorbate Si (which had bonds to 3 Cl and 1 Si) to surface O (which had bonds to 2 Ga), 1.74 Å", "adsorbate Cl (which had bonds to 1 Si) to surface Zn (which had bonds to 3 O), 2.40 Å"], "energy_from_the_same_zero_eV": -1.9}], "structure": {"about": "In Å, from the slab's nearest atom, with z along the outward normal.", "cell_ang": [[10.829, 0.0, 0.0], [0.318, 10.751, 0.0], [0.0, 0.0, 32.0]], "adsorbate": ["Si -0.16 -2.64 1.59", "Cl 0.09 -0.04 3.14", "Si -0.95 -0.31 1.35", "Cl -1.82 1.69 1.48", "Cl -2.88 -1.14 1.08", "Cl 1.86 -2.84 0.88", "Cl -0.10 -3.48 3.45", "Cl -1.16 -4.30 0.56"], "nearest_atoms_of_the_slab": ["O 0.00 0.00 0.00", "Zn -2.03 -3.67 -1.59", "In 1.67 -0.89 -1.05", "Ga -2.52 3.00 -1.10", "O -0.61 3.02 -0.94", "O -0.74 -4.96 -2.44", "O -2.25 1.16 -1.61", "Ga -0.41 1.26 -1.34", "Zn 0.25 -6.44 -1.44", "O -1.70 -1.83 -1.90", "O 1.02 -2.34 -2.30", "Ga -2.88 -0.46 -2.26", "O 3.55 -0.34 -0.85", "Zn 1.28 -4.17 -2.28", "O -3.66 4.10 -0.24", "O -3.89 -3.93 -2.06", "O -4.61 -0.94 -2.32", "O 1.96 -5.81 -1.57"]}}, "orbital_levels_from_the_vacuum_eV": {"about": "A thin slab's edges differ from a thick crystal's, and may be those of either face. An empty level within 1.2 eV of the vacuum is left out.", "r²SCAN+rVV10": {"clean_slab_over_the_whole_zone": {"highest_filled": -7.22, "lowest_empty": -5.28}, "free_adsorbate": {"highest_filled": -7.79, "lowest_empty": -1.72}, "with_the_adsorbate_on_the_mesh": {"highest_filled": -7.22, "lowest_empty": -5.38, "shares_of_those_on_the_adsorbate": [0.92, 0.02]}}, "HSE06": {"clean_slab_over_the_whole_zone": {"highest_filled": -8.01, "lowest_empty": -4.99}, "free_adsorbate": {"highest_filled": -8.34, "lowest_empty": -1.53}, "with_the_adsorbate_on_the_mesh": {"highest_filled": -7.73, "lowest_empty": -5.12, "shares_of_those_on_the_adsorbate": [0.93, 0.01]}}}, "runs_below": "They are those on the slab with its adsorbate, and any that ran out of memory. The references' had like inputs, and are left out with their warnings. The first steps were stopped after six on purpose, which the DFT code can call a failure.", "run_times": ["relaxations with a learned potential, and not DFT (101 atoms): 43 s on one shared H100.", "search for poses with the learned potential PET-MAD-S 1.6.0 and D3 (101 atoms): 1,218 s on 16 vCPUs (AMD EPYC).", "r²SCAN+rVV10 first steps from several poses in the DFT code, 4 runs (101 atoms): 171 to 288 s each on 8 vCPUs (AMD EPYC).", "r²SCAN+rVV10 relaxation, 6 runs (101 atoms): 141 to 404 s each on 8 vCPUs (AMD EPYC, Intel Xeon).", "r²SCAN+rVV10 single point, 3 runs (101 atoms): 109 to 531 s each on 8 vCPUs (AMD EPYC, Intel Xeon).", "rev-vdW-DF2 and RPBE single points, 2 runs (101 atoms): 43 to 62 s each on 8 vCPUs (AMD EPYC, Intel Xeon).", "HSE06 single point, 2 runs (101 atoms): 310 to 400 s each on 8 vCPUs (AMD EPYC, Intel Xeon).", "run in the DFT code that needed more memory, 2 runs: 628 to 654 s each on 8 vCPUs (Intel Xeon).", "ωB97M-V single point, 2 runs (101 atoms): 431 to 1,026 s each on 16 vCPUs (AMD EPYC, Intel Xeon)."]}